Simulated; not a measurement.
{"formula": "BaAgIrF6", "space_group": "P312", "property": "refractive index and optical absorption", "method": {"name": "r²SCAN by independent particles, moved to HSE06's gap, without excitons, local fields, phonons or spin–orbit coupling", "program": "dft", "known_error": "In our tests on 54 crystals with direct gaps over 1.2 eV, it missed the refractive index measured below the gap by 3% on average, while Abbe numbers were about a quarter too high, and absorption near the edge was often only half the measured."}, "notes": ["If p, d or f levels of Ir form a band edge, spin–orbit coupling mixes them, which can brighten a weak or forbidden transition, though not one that parity forbids, and can shrink the spread between polarisations.", "If this gap lies between the filled and the empty d levels of Ir, excitations within that shell can absorb light far below it.", "The onsets share the error of HSE06's gap. We have no test on such crystals, and in our tests on nine compounds of Pd, Pt or Ir without moments, none an oxide, fluoride or chloride, HSE06 missed the measured gap by 0.3 eV on average, either way.", "The remaining notes are on the crystal's structure and ground state.", "r²SCAN puts Cu's and Ag's filled d levels too high, so such a compound's gap is typically 1 to 2 eV too narrow, and can close.", "With spin–orbit coupling a gap in r²SCAN is usually too narrow, so it needn't be nearer the real one than the gap without."], "caution": "Some of these results are doubtful; see the notes after them.", "values": {"refractive_index_at_long_wavelengths": 1.58, "electronic_permittivity": 2.5, "refractive_index_at_589_nm": 1.6, "refractive_index_at_589_nm_by_polarisation": {"across c": 1.6, "along c": 1.58}, "birefringence_at_long_wavelengths": 0.021, "birefringence_at_589_nm": 0.024, "abbe_number": 52, "onset_of_direct_absorption_at_1_per_μm_eV": 4.33, "onset_above_band_gap_eV": 0.54, "onset_of_direct_absorption_at_10_per_μm_eV": 5.81, "direct_absorption_at_589_nm_per_μm": 0, "efficiency_of_an_ideal_solar_cell_0.5_μm_thick_by_direct_absorption_percent": 0.0}, "structure": {"cell": {"a": 5.931, "c": 5.243}, "sites": [["Ag", "1a", 0, 0, 0], ["Ba", "1d", "1/3", "2/3", 0.5], ["Ir", "1e", "2/3", "1/3", 0], ["F", "6l", 0.3855, 0.0511, 0.785]], "relaxed_in": "r²SCAN", "starting_structure": "a calculated one from the Alexandria database"}, "ground_state": {"method": "r²SCAN", "program": "dft", "energy_above_hull_meV_per_atom": 99, "magnetic_order": "none"}, "notes_on_the_results": {"notes": ["Every transition is moved up by 1.45 eV, which makes the least direct gap 3.87 eV, as in HSE06. The band gap in HSE06 is 3.79 eV, and without phonons nothing is absorbed between the two.", "The transition across r²SCAN's least direct gap, at Γ, is weak: its Kane energy 2|p|²/m is 0.03 eV, as a mean over polarisations (0.05 across c and 0.00 along c). That is summed over the 2 transitions within about 0.03 eV of the lowest. No transition at that point up to 3.0 eV higher has a mean Kane energy of 1 eV.", "Direct absorption that is under 1 per μm, but can still matter in a thick piece, begins at the least direct gap of 3.87 eV.", "Some polarisation reaches 1 per μm at 4.27 eV, and at 4.44 eV all of them do, a spread of 0.17 eV. By axis, it is first reached at 4.27 eV across c and 4.44 eV along c.", "Up to 11 eV, the mean ε₂, smoothed by 0.1 eV, has 5 peaks, of which the lowest in energy and the most prominent are 0.25 at 4.5 eV, 0.41 at 5.8 eV, 4.2 at 9.2 eV and 5.4 at 10.1 eV.", "Spin–orbit coupling, which is left out, narrows the least direct gap by 0.45 eV, and may move the onsets by as much."]}, "run_times": {"this_property": ["HSE06 single point with band energies (9 atoms, 80 k-points, bands at 4 k-points): 28 s on 16 vCPUs (AMD EPYC).", "r²SCAN single point with independent-particle optics (9 atoms, 150 k-points, 87 bands, k·p interpolation between the k-points): 42 s on 4 vCPUs (AMD EPYC).", "r²SCAN single point with independent-particle optics (9 atoms, 150 k-points, 1 k-point for the optics, 25 empty bands): 17 s on 4 vCPUs (AMD EPYC).", "Together these used 11 vCPU-minutes."]}}